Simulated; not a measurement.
{"formula": "ScZr2Al6", "space_group": "P6/mmm", "property": "optical response and colour of a metal", "method": {"name": "r²SCAN", "program": "dft", "known_error": "In our tests on 21 metals, its reflectance near 633 nm missed the measured one by 4 percentage points in the median, but by 19 to 28 in copper, TiN and AuAl₂, and in an earlier test by 38 in VN."}, "notes": ["The spectrum is that of independent particles, without local fields or spin–orbit coupling. The free electrons' damping isn't calculated, but taken as 0.1 eV. The transitions between bands are smeared by 0.1 eV, and their lifetimes, which would smooth peaks and dips, are left out.", "A reflectance is a flat surface's at normal incidence, and the colour is that of its mirror reflection in daylight. They and ε are means over polarisations. The film is free-standing and has that mean ε, and the sunlight is AM1.5G. The sphere is far smaller than the wavelength, and a value for a range is a mean over photon energy. The dip is the lowest clear local minimum from 390 to 750 nm, and its place is only rough.", "The lowest plasmon is taken as the first energy at which ε₁ rises through zero with an ε₂ under 2, or under 5 if that zero is sharp. The strongest peak of energy loss can lie far higher. Over 8 eV ε₁ often grazes zero, so the plasmon can be many eV wide, and another zero could have counted. Its energy hasn't been tested against measurement."], "structure": {"cell": {"a": 7.666, "c": 3.186}, "sites": [["Sc", "1a", 0, 0, 0], ["Zr", "2c", "1/3", "2/3", 0], ["Al", "6k", 0.3328, 0, 0.5]], "relaxed_in": "r²SCAN", "starting_structure": "a calculated one from the Alexandria database"}, "values": {"unscreened_plasma_energy_of_free_electrons_eV": 4.35, "least_unscreened_plasma_energy_over_polarisations_eV": 2.7, "polarisation_of_plasmon_and_onset": "along c", "lowest_plasmon_eV": 16.18, "interband_onset_eV": null, "reflectance_percent": {"450 nm": 47, "550 nm": 46, "633 nm": 49, "650 nm": 50}, "permittivity_at_633_nm": {"ε1": 3.8, "ε2": 18}, "dip_in_reflectance": {"wavelength_nm": 520, "reflectance_percent": 46}, "interband_ε2": {"0.5 eV": 34, "0.75 eV": 23, "1 eV": 21, "1.25 eV": 22, "1.5 eV": 22, "2 eV": 17, "3 eV": 21, "5 eV": 9.9}, "colour_CIELAB": {"L*": 74, "a*": 3, "b*": -1, "C*": 3}, "sunlight_absorbed_by_an_opaque_piece_percent": 46, "daylight_through_a_10_nm_film_percent": 27, "width_of_hyperbolic_range_eV": 0.0, "absorption_of_a_small_sphere_in_water_um2_per_um3": {"400 to 700 nm": 11, "700 to 1350 nm": 5.3}, "mean_interband_ε2_from_800_to_2500_nm": 23}, "ground_state": {"method": "r²SCAN", "program": "dft", "energy_above_hull_meV_per_atom": 80, "magnetic_order": "none"}, "notes_on_the_results": {"notes": ["The free electrons' plasma energy is 4.35 eV (2.7 across c and 6.5 along c). The plasmon is given for light polarised along c, where the crystal conducts best. That polarisation's ε₁ first rises through zero at 2.12 eV, but with an ε₂ of 16 that is too damped to count as a plasmon. The lowest zero that is sharp, or has little loss, is the plasmon at 16.18 eV.", "Up to 8 eV, the mean ε₂ of the transitions between bands has a local peak of 23 at 3.4 eV. For light polarised along c, the ε₂ of the transitions between bands is already over 1 at 0.3 eV, the lowest energy that is looked at, so no onset is given. A clear window, in which it stays under 1 just above the plasmon, is looked for only where the plasmon lies under 5 eV.", "At 633 nm, by axis, ε is 6.3 + 18i across c and −1.2 + 17i along c. Depending on the polarisation, it reflects 48% across c and 52% along c, a contrast of 5 points by the unrounded values.", "The absorption of a small sphere of it in water has no strong, clear peak between 0.5 and 5 eV, but rises to 50 μm² per μm³ by 5 eV. The sphere's plasmon needs ε₁ near −3.5 and a small ε₂.", "From 0.66 eV to 2.11 eV, ε₁ is negative for one polarisation and positive for another, and that is the widest of several such stretches. But to count as hyperbolic it has to be larger in size than ε₂ in both, and no such range is 0.05 eV wide. Within that stretch it comes nearest at 1.08 eV, where ε is 14 + 25i across c and −18 + 19i along c."]}, "run_times": {"this_property": ["r²SCAN single point with independent-particle optics (9 atoms, 504 k-points, 92 bands, k·p interpolation between the k-points): 62 s on 4 vCPUs (AMD EPYC)."]}}